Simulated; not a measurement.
{"material": "amorphous Si₉₅Ca₅ oxynitride with 90% N", "family": "silicate glasses and oxynitrides", "design": {"base": "Si", "second": "Ca", "second_percent": 5, "third": null, "third_percent": 0, "fourth": null, "fourth_percent": 0, "nitrogen": 90}, "nominal_atomic_percent": {"Ca": 2.13, "N": 51.62, "O": 5.74, "Si": 40.51}, "method": "One cell of this glass, which learned potentials quenched from the melt and DFT then relaxed. One cell's values scatter about the glass's. Springs kept the hot anions from pairing. So fast a quench leaves more disorder than a real glass has, and the composition may really crystallise or unmix. VASP then calculated the cells in r²SCAN+rVV10 at one k-point, without spin. A cell counts as relaxed if no force is over 0.15 eV/Å. A learned potential proposes how the ions follow a strain or a field, and directions in which it slides are pinned. That can leave one cell's modulus a fifth too high. The moduli are Voigt's averages, an upper bound. Neighbours are counted within 1.32 times the cation's usual distance to its three nearest anions, and their means are over the cations. The mean bond length averages each kind of bond's median. The formation energy is from the elements' crystals and molecules, whose runs had their own cutoff and k-meshes, with no correction. The electrons' responses are plain r²SCAN's. The spectrum is of independent electrons on a finer mesh, with the empty bands raised by HSE06's shift. Tauc's line is fitted where α is 30,000 to 200,000 per cm, and no gap is given where it ends well below the cells' lowest transitions. The index is at 633 nm, from ε∞ in a finite field, with that spectrum's dispersion.", "check_against_measurements": {"summary": "Against measurements on dense films and bulk glasses of oxides and oxynitrides, this method's mean error, and its root-mean-square error in a change, were: density 1% low and 5% (45 cases); Young's modulus 18% low and 21% (29 cases); index 1% high and 3% (34 cases); dielectric constant κ 3% low and 37% (76 cases); Tauc gap 13% low and 23% (31 cases, and 1 with no value). Over amorphous materials of all sorts, they were 1% high and 2% for 50 bond lengths, and 1% high and 13% for 53 coordination numbers. No formation energy or thermal conductivity was compared.", "properties": {"density": {"bar": "met", "least_change_taken_as_resolved": "12%"}, "Young's modulus": {"bar": "missed, with an error in a change of 21% (23% among films), against a bar of 11% and 64% for predicting no change", "least_change_taken_as_resolved": "26%"}, "refractive index": {"bar": "missed, with an error in a change of 4.1% among films, against a bar of 3.5% and 19% for predicting no change", "least_change_taken_as_resolved": "7%"}, "dielectric constant κ": {"bar": "missed, with an error in a change of 37% (45% among films), against a bar of 15% and 90% for predicting no change", "least_change_taken_as_resolved": "45%"}, "Tauc gap": {"bar": "missed, with an error in a change of 23%, against a bar of 9% and 39% for predicting no change", "least_change_taken_as_resolved": "26%"}, "mean bond length": {"bar": "missed, with an error in a change of 2.7% among films, against a bar of 2% and 22% for predicting no change", "least_change_taken_as_resolved": "4%"}, "mean coordination number": {"bar": "missed, with an error in a change of 13% (15% among films), against a bar of 10% and 69% for predicting no change", "least_change_taken_as_resolved": "17%"}}}, "atoms_in_the_cell": {"Ca": 2, "N": 52, "O": 6, "Si": 41}, "density_g_per_cm3": 2.885, "youngs_modulus_gpa": 213.976, "mean_coordination": 4.163, "mean_bond_length_angstrom": 1.798, "formation_energy_ev_per_atom": -1.262, "bulk_modulus_gpa": 139.539, "shear_modulus_gpa": 85.974, "failures": [], "structure_from_the_learned_potential": {"cubic_cell_side_angstrom": 10.582, "positions_angstrom": {"Ca": [[4.074, 8.22, 5.16], [1.813, 8.175, 1.757]], "N": [[10.451, 0.585, 0.785], [1.627, 1.135, 2.987], [4.707, 8.279, 0.698], [5.606, 9.396, 6.536], [1.82, 2.557, 0.718], [1.331, 5.267, 1.405], [6.183, 7.893, 8.802], [7.755, 10.018, 9.826], [7.928, 9.564, 4.648], [9.634, 5.151, 4.582], [0.049, 3.264, 2.695], [6.448, 1.453, 8.482], [2.742, 9.638, 3.793], [7.574, 7.347, 0.232], [10.199, 8.413, 0.759], [0.321, 10.216, 5.419], [5.626, 8.512, 3.34], [4.452, 10.188, 9.153], [5.914, 6.185, 1.7], [10.23, 5.884, 10.027], [8.029, 1.778, 0.819], [1.508, 1.368, 7.19], [10.308, 3.777, 7.519], [2.095, 4.554, 9.314], [3.402, 6.672, 2.831], [4.409, 1.765, 2.743], [1.035, 8.832, 7.617], [5.563, 3.678, 4.738], [1.039, 6.415, 7.456], [7.311, 3.402, 6.578], [3.715, 4.453, 1.016], [2.757, 10.371, 0.9], [10.066, 3.377, 0.004], [4.211, 2.262, 10.188], [0.204, 2.625, 4.986], [3.329, 1.708, 4.905], [8.27, 4.816, 1.292], [9.315, 7.909, 8.581], [5.112, 5.468, 6.931], [1.64, 7.392, 9.916], [5.324, 5.724, 9.829], [8.062, 2.941, 3.52], [10.399, 9.431, 3.185], [9.059, 1.737, 8.759], [9.591, 7.704, 5.633], [6.055, 3.383, 1.324], [2.7, 3.882, 3.556], [3.797, 7.653, 7.993], [4.361, 1.999, 7.399], [7.957, 9.797, 1.956], [8.167, 7.234, 3.143], [6.51, 1.207, 5.53]], "O": [[7.221, 6.024, 5.37], [8.117, 10.308, 7.142], [2.969, 10.191, 6.523], [5.63, 0.464, 0.831], [2.007, 3.869, 6.682], [8.105, 4.379, 9.048]], "Si": [[7.315, 0.195, 0.763], [5.002, 8.97, 8.018], [3.298, 0.643, 3.487], [8.682, 6.448, 4.677], [7.684, 3.204, 1.803], [4.993, 2.05, 1.17], [9.069, 4.726, 10.34], [7.28, 8.788, 3.248], [6.244, 4.869, 5.943], [0.604, 3.682, 1.226], [9.616, 9.221, 4.791], [2.954, 3.444, 10.397], [7.685, 6.408, 1.714], [1.336, 5.739, 10.333], [1.184, 4.751, 7.791], [7.881, 0.54, 8.524], [4.16, 9.826, 0.232], [9.507, 1.784, 10.482], [1.135, 10.239, 3.9], [4.831, 7.445, 2.325], [0.756, 2.774, 6.556], [2.83, 5.156, 2.334], [1.331, 2.741, 3.685], [5.32, 4.85, 0.752], [9.695, 9.7, 1.622], [2.097, 7.605, 8.255], [6.038, 2.086, 6.955], [5.054, 6.375, 8.261], [4.12, 2.995, 4.047], [4.788, 1.283, 8.912], [9.658, 3.646, 4.031], [10.374, 7.589, 9.97], [7.854, 8.304, 9.393], [5.87, 7.227, 10.509], [8.737, 3.322, 7.964], [10.355, 7.639, 7.176], [6.966, 10.147, 5.935], [1.31, 10.264, 6.802], [3.13, 1.273, 6.519], [7.001, 2.66, 4.792], [1.549, 0.935, 1.156]]}}, "structure_relaxed_by_dft": {"cubic_cell_side_angstrom": 10.577, "positions_angstrom": {"Ca": [[4.073, 8.207, 5.152], [1.795, 8.164, 1.775]], "N": [[10.444, 0.587, 0.78], [1.625, 1.13, 2.981], [4.704, 8.274, 0.7], [5.608, 9.375, 6.522], [1.82, 2.553, 0.711], [1.332, 5.263, 1.401], [6.182, 7.886, 8.796], [7.747, 10.017, 9.819], [7.925, 9.563, 4.642], [9.629, 5.146, 4.574], [0.055, 3.264, 2.697], [6.452, 1.45, 8.469], [2.74, 9.633, 3.802], [7.58, 7.343, 0.231], [10.2, 8.416, 0.763], [0.328, 10.2, 5.423], [5.624, 8.502, 3.346], [4.456, 10.184, 9.15], [5.914, 6.185, 1.692], [10.221, 5.891, 10.031], [8.027, 1.777, 0.809], [1.497, 1.368, 7.207], [10.303, 3.788, 7.51], [2.095, 4.556, 9.304], [3.4, 6.673, 2.825], [4.406, 1.762, 2.753], [1.034, 8.828, 7.619], [5.568, 3.689, 4.726], [1.044, 6.414, 7.452], [7.31, 3.402, 6.569], [3.715, 4.442, 1.023], [2.747, 10.358, 0.897], [10.063, 3.38, 10.576], [4.219, 2.267, 10.183], [0.197, 2.611, 4.986], [3.32, 1.715, 4.91], [8.27, 4.811, 1.292], [9.312, 7.908, 8.574], [5.107, 5.444, 6.934], [1.64, 7.393, 9.915], [5.32, 5.714, 9.827], [8.066, 2.932, 3.516], [10.389, 9.438, 3.182], [9.058, 1.742, 8.746], [9.589, 7.701, 5.624], [6.051, 3.379, 1.337], [2.696, 3.884, 3.556], [3.8, 7.644, 7.988], [4.357, 2.002, 7.398], [7.947, 9.796, 1.95], [8.167, 7.231, 3.143], [6.499, 1.207, 5.52]], "O": [[7.225, 6.023, 5.381], [8.112, 10.307, 7.131], [2.969, 10.194, 6.528], [5.624, 0.465, 0.842], [2.006, 3.859, 6.665], [8.099, 4.385, 9.041]], "Si": [[7.309, 0.2, 0.758], [5.0, 8.967, 8.008], [3.292, 0.642, 3.497], [8.679, 6.447, 4.672], [7.684, 3.2, 1.798], [4.981, 2.053, 1.18], [9.065, 4.73, 10.334], [7.278, 8.784, 3.242], [6.248, 4.863, 5.946], [0.603, 3.676, 1.225], [9.611, 9.222, 4.787], [2.956, 3.444, 10.394], [7.691, 6.404, 1.711], [1.333, 5.738, 10.327], [1.192, 4.75, 7.777], [7.884, 0.54, 8.519], [4.15, 9.813, 0.226], [9.509, 1.785, 10.468], [1.133, 10.233, 3.904], [4.828, 7.443, 2.323], [0.744, 2.766, 6.558], [2.822, 5.155, 2.336], [1.335, 2.736, 3.69], [5.319, 4.839, 0.752], [9.685, 9.706, 1.616], [2.098, 7.602, 8.254], [6.034, 2.09, 6.95], [5.059, 6.364, 8.259], [4.115, 3.0, 4.053], [4.796, 1.286, 8.908], [9.654, 3.637, 4.029], [10.373, 7.595, 9.966], [7.847, 8.303, 9.388], [5.873, 7.214, 10.515], [8.733, 3.329, 7.957], [10.349, 7.638, 7.17], [6.959, 10.144, 5.924], [1.309, 10.261, 6.81], [3.118, 1.288, 6.528], [6.995, 2.656, 4.781], [1.544, 0.934, 1.149]]}}, "run_times": ["melt and quench on the learned potential PET-MAD-S 1.6 (with VASP's single points, to correct its pressure), 6 runs (100 to 101 atoms): 6,797 to 10,748 s each on 4 vCPUs (AMD EPYC).", "r²SCAN+rVV10 relaxation in VASP, 6 runs (100 to 101 atoms): 182 to 859 s each on 16 vCPUs (AMD EPYC, Intel Xeon).", "r²SCAN response to a field in VASP, 4 runs (100 to 101 atoms): 557 to 1,115 s each on 16 vCPUs (AMD EPYC, Intel Xeon).", "r²SCAN+rVV10 force constants in VASP, 4 runs (100 to 101 atoms): 381 to 672 s each on 16 vCPUs (AMD EPYC).", "r²SCAN+rVV10 elastic constants in VASP, 6 runs (100 to 101 atoms): 504 to 815 s each on 16 vCPUs (AMD EPYC, Intel Xeon).", "HSE06 levels in VASP, 4 runs (100 to 101 atoms): 92 to 156 s each on 16 vCPUs (AMD EPYC, Intel Xeon).", "r²SCAN optical spectrum in VASP, 4 runs (100 to 101 atoms): 323 to 648 s each on 16 vCPUs (AMD EPYC, Intel Xeon)."]}